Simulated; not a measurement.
{"formula": "Rb2PbU3S8", "space_group": "R3m", "property": "relaxed structure and formation energy", "method": {"name": "r²SCAN+rVV10", "program": "dft", "known_error": "On compounds of Pa to Cm in our tests, with or without rVV10, it missed over 50 measured formation enthalpies by 0.07 to 0.08 eV per atom and 147 volumes by 2.2% on average. Its competing phases and elements may have used any of our builds. Put on one zero, their energies agreed within 0.13 meV per atom in nine of ten, but about one magnetic run in fifty ended in another state."}, "notes": ["A learned potential took the relaxation's first steps, and DFT finished it. No distortion of lower symmetry was looked for, except any that an order of spins or orbitals brings, so the crystal may be unstable against one.", "The values with spin–orbit coupling rest on a further run, with no atom moved and the spins started along c. All the others leave it out. With Pa to Cm we haven't tested the coupling's effect on the formation energy against measurement, and it can differ much between functionals and between programs.", "The hull is built from a list of measured and predicted phases of these elements, in the same method. Most of those were relaxed by a learned potential and then loosely by DFT, which in a few left the potential's cell as it was.", "In our tests the cohesive energies of Th to Cm missed by up to 1 eV per atom.", "Without spin–orbit coupling, which lowers free atoms of Tl, Pb, Bi and Po, the cohesive energy is too high.", "A label such as Rb1 counts that element's sites, in the structure's order.", "The formation energy is relative to bcc Rb, fcc Pb, α-U and orthorhombic S₈.", "Our list of phases has no other structure of this formula, so none was compared.", "A partly filled 5f shell has several states in r²SCAN, and a calculation can end in one that is up to 0.1 eV per atom above the lowest, with another gap and another ranking of the magnetic orders.", "The moments on uranium are the spins alone, without the orbital moment, which opposes the spin and is usually as large or larger. The real moments on uranium, and their order, may be quite different, or they may vanish.", "Uranium has no stable isotope, so this crystal is radioactive.", "Its two gaps alone don't show whether spin–orbit coupling has inverted the bands.", "r²SCAN+rVV10 can choose the wrong magnetic order, or give one to a crystal that really has none."], "caution": "Some of these results are doubtful; see the notes after them.", "structure": {"cell": {"a": 8.153, "c": 23.546}, "sites": [["Rb", "3a", 0, 0, 0], ["Rb", "3a", 0, 0, 0.3614], ["Pb", "3a", 0, 0, 0.6098], ["U", "9b", 0.1686, 0.8314, 0.831], ["S", "3a", 0, 0, 0.2255], ["S", "3a", 0, 0, 0.7726], ["S", "9b", 0.152, 0.848, 0.1056], ["S", "9b", 0.1743, 0.8257, 0.5615]], "relaxed_in": "r²SCAN+rVV10", "before_relaxation": {"source": "a calculated one from the Alexandria database", "space_group": "R3m", "cell": {"a": 8.153, "c": 24.014}, "sites": [["Rb", "3a", 0, 0, 0], ["Rb", "3a", 0, 0, 0.3614], ["Pb", "3a", 0, 0, 0.6073], ["U", "9b", 0.1684, 0.8316, 0.8309], ["S", "3a", 0, 0, 0.2244], ["S", "3a", 0, 0, 0.774], ["S", "9b", 0.1513, 0.8487, 0.1063], ["S", "9b", 0.1754, 0.8246, 0.56]]}}, "values": {"formation_energy_eV_per_atom": -1.521, "energy_above_hull_meV_per_atom": 90, "cohesive_energy_eV_per_atom": 4.91, "band_gap_eV": 0.4, "gap_is_direct": true, "least_direct_gap_eV": 0.4, "density_g_per_cm3": 4.96, "volume_Å3_per_atom": 32.27, "magnetic_order": "ferromagnetic", "kind_of_order_is_decided_in_this_method": false, "net_moment_μB_per_formula_unit": 6.0, "formation_energy_with_spin_orbit_eV_per_atom": -1.511, "band_gap_with_spin_orbit_eV": 0.32, "dimensions_of_bonding": 3, "is_polar": true, "nearest_neighbours_Å": {"U–S": 2.63, "Pb–S": 2.71, "Rb–S": 3.14}, "neighbours": {"Rb1": "6 S (3 at 3.28 and 3 at 3.34 Å)", "Rb2": "4 S (3 at 3.14 and 1 at 3.20 Å) [RbS₄, with angles of 90 and 125°]", "Pb": "3 S at 2.71 Å [PbS₃ trigonal pyramid]", "U": "6 S at 2.63 to 2.76 Å [US₆ octahedron, angles 83 to 99°]", "S1": "3 U at 2.74 Å and 1 Rb at 3.20 Å", "S2": "3 U at 2.75 Å", "S3": "2 U at 2.63 Å (100° apart) and 2 Rb at 3.14 and 3.28 Å", "S4": "1 Pb at 2.71 Å, 2 U at 2.76 Å and 1 Rb at 3.34 Å"}, "lowest_mixture_of_other_formulas": [{"formula": "Rb2U2S5", "space_group": "Cmce", "share_of_atoms": 0.429, "formation_energy_eV_per_atom": -1.749, "structure_is_from": "Alexandria"}, {"formula": "PbU2S5", "space_group": "P2_1/c", "share_of_atoms": 0.381, "formation_energy_eV_per_atom": -1.529, "structure_is_from": "the Materials Project"}, {"formula": "Rb2PbUS4", "space_group": "P2/m", "share_of_atoms": 0.191, "formation_energy_eV_per_atom": -1.468, "structure_is_from": "Alexandria"}], "energy_above_that_mixture_meV_per_atom": 90}, "notes_on_the_results": {"notes": ["Through its 3 S, Pb shares corners with 6 U. Through its 6 S, U shares edges with 4 U, and corners with 2 Pb. That count leaves out Rb.", "The magnetic order is undecided, since the lowest states are too close to rank with confidence.", "The band gap is direct, at a point near k = (0.33, 0.33, 0.29). Both edges of the gap belong to the majority spin. r²SCAN puts the filled 5f levels of uranium too high and the empty ones too low, so the real gap may be much wider than r²SCAN's. Here k is in the reciprocal axes of the conventional cell."]}, "run_times": {"relaxation_and_ground_state": ["The learned potential PET-OMat, first guess at the structure, which DFT may not use (14 atoms): 9 s on 4 vCPUs (Intel Xeon).", "r²SCAN+rVV10 single point, 3 runs (14 atoms): from 18 s (50 k-points, light settings) to 40 s (50 k-points, spin-polarised, light settings) on 4 vCPUs (Intel Xeon), summing to 82 s.", "r²SCAN+rVV10 single point, 11 runs (spin-polarised): from 8 s (14 atoms, 4×4×4 k-mesh, light settings) to 58 s (28 atoms, 32 k-points, light settings) on 16 vCPUs, summing to 6.3 min.", "r²SCAN+rVV10 relaxation (14 atoms, 50 k-points, spin-polarised, 8 steps): 8.2 min on 16 vCPUs (Intel Xeon).", "r²SCAN+rVV10 single point with band energies, 4 runs (14 atoms, spin-polarised): from 13 s (98 k-points, bands at 17 k-points) to 83 s (98 k-points, bands at 45 k-points) on 16 vCPUs, summing to 2.9 min.", "r²SCAN+rVV10+SOC single point with band energies, 2 runs (14 atoms, 3×3×3 k-mesh): 17 s (bands at 14 k-points) and 39 s (with a search for the band edges over many further k-points) on 16 vCPUs.", "Together these used 5.0 vCPU-hours."]}}